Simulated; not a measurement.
{"series": "Core levels after a step on hydroxylated monoclinic HfO₂(-111), with 2.3 terminal OH and 2.3 bridging OH per nm²: Hf(OtBu)₄ loses one OtBu after another, the first as it arrives from the gas", "what_changes": "the number of ligands already lost", "about": "These values are gathered from the members' own records, and the series may have further members that aren't given here. A pair of members is compared in the methods that have both. The methods disagree on it if two put it in opposite orders, each by more than any stated margin, and it's otherwise too close to tell if one is within that margin. Signs are counted likewise. A percentage is null where the mean size is within the margin. Agreement between methods doesn't show that they're right.", "quantities": [{"quantity": "Hf 4f7/2 binding energy from the clean face's vacuum level, in eV", "methods_and_checks": ["Plane-wave PAW DFT in VASP 6.6.1, as the difference of total energies with and without a core hole, corrected on a surface for the hole's periodic images. Each functional takes the same structure, which r²SCAN+rVV10 in our DFT code relaxed, mostly from a learned potential's proposal. Each element's binding energies are tied to one measured line, so the functionals' agreement on their size shows little, and it's their changes between members that test them. The runs have a frozen core, and on our test molecules r²SCAN's 2p shifts of Al, Si, P and S were on average 6 to 7% larger than all-electron PySCF's, by up to 0.6 eV, and some metals' were off by as large a share or more. A small shift whose initial- and final-state parts nearly cancel can be off by a larger one. A member with unlike atoms of an element gives the sort that its note names. Unless the quantity names an element, that atom can be of another element from one member to the next, as the one that binds comes first. Outside metals each face has its own zero, its vacuum level, so a change of binding energy between faces includes that of their potentials, and spectra wouldn't show it as it stands. Members can differ in their site and coverage, and their own records have the known errors."], "members": [{"member": "0", "note": "4f7/2 of Hf in C12H27HfO3, bonded to 3 O, and to 2 O of the surface; its sort is unchecked against measurements", "r²SCAN": 21.36, "HSE06": 21.38, "PBEsol": 21.02}, {"member": "1", "note": "4f7/2 of Hf in C8H18HfO2, bonded to 2 O, and to 3 O of the surface; its own record has a doubt; its sort is unchecked against measurements", "r²SCAN": 21.0, "HSE06": 21.0, "PBEsol": 20.66}], "agreement": {"margin": 0.1, "all methods": {"on_each_member's_sign": {"agree": 2, "disagree": 0}, "on_each_pair's_order": {"agree": 1, "disagree": 0}}, "HSE06 against r²SCAN": {"on_each_member's_sign": {"agree": 2, "disagree": 0}, "on_each_pair's_order": {"agree": 1, "disagree": 0}, "mean_difference": 0.01, "mean_absolute_difference_as_percent_of_the_mean_size": 0.0, "mean_absolute_difference_in_changes_between_members_as_percent_of_their_mean_size": 5.6}, "PBEsol against r²SCAN": {"on_each_member's_sign": {"agree": 2, "disagree": 0}, "on_each_pair's_order": {"agree": 1, "disagree": 0}, "mean_difference": -0.34, "mean_absolute_difference_as_percent_of_the_mean_size": 1.6, "mean_absolute_difference_in_changes_between_members_as_percent_of_their_mean_size": 0.0}}}, {"quantity": "O 1s binding energy from the clean face's vacuum level, in eV", "methods_and_checks": ["Plane-wave PAW DFT in VASP 6.6.1, as the difference of total energies with and without a core hole, corrected on a surface for the hole's periodic images. Each functional takes the same structure, which r²SCAN+rVV10 in our DFT code relaxed, mostly from a learned potential's proposal. Each element's binding energies are tied to one measured line, so the functionals' agreement on their size shows little, and it's their changes between members that test them. The runs have a frozen core, and on our test molecules r²SCAN's 2p shifts of Al, Si, P and S were on average 6 to 7% larger than all-electron PySCF's, by up to 0.6 eV, and some metals' were off by as large a share or more. A small shift whose initial- and final-state parts nearly cancel can be off by a larger one. A member with unlike atoms of an element gives the sort that its note names. Unless the quantity names an element, that atom can be of another element from one member to the next, as the one that binds comes first. Outside metals each face has its own zero, its vacuum level, so a change of binding energy between faces includes that of their potentials, and spectra wouldn't show it as it stands. Members can differ in their site and coverage, and their own records have the known errors."], "members": [{"member": "0", "note": "1s of O in C12H27HfO3, bonded to C and Hf, and to Hf of the surface; its sort is unchecked against measurements", "r²SCAN": 536.52, "HSE06": 536.54, "PBEsol": 536.59}, {"member": "1", "note": "1s of O in C8H18HfO2, bonded to C and Hf, and to Hf of the surface; its own record has a doubt; its sort is unchecked against measurements", "r²SCAN": 535.95, "HSE06": 535.97, "PBEsol": 536.05}], "agreement": {"margin": 0.1, "all methods": {"on_each_member's_sign": {"agree": 2, "disagree": 0}, "on_each_pair's_order": {"agree": 1, "disagree": 0}}, "HSE06 against r²SCAN": {"on_each_member's_sign": {"agree": 2, "disagree": 0}, "on_each_pair's_order": {"agree": 1, "disagree": 0}, "mean_difference": 0.02, "mean_absolute_difference_as_percent_of_the_mean_size": 0.0, "mean_absolute_difference_in_changes_between_members_as_percent_of_their_mean_size": 0.0}, "PBEsol against r²SCAN": {"on_each_member's_sign": {"agree": 2, "disagree": 0}, "on_each_pair's_order": {"agree": 1, "disagree": 0}, "mean_difference": 0.085, "mean_absolute_difference_as_percent_of_the_mean_size": 0.0, "mean_absolute_difference_in_changes_between_members_as_percent_of_their_mean_size": 5.3}}}, {"quantity": "C 1s binding energy from the clean face's vacuum level, in eV", "methods_and_checks": ["Plane-wave PAW DFT in VASP 6.6.1, as the difference of total energies with and without a core hole, corrected on a surface for the hole's periodic images. Each functional takes the same structure, which r²SCAN+rVV10 in our DFT code relaxed, mostly from a learned potential's proposal. Each element's binding energies are tied to one measured line, so the functionals' agreement on their size shows little, and it's their changes between members that test them. The runs have a frozen core, and on our test molecules r²SCAN's 2p shifts of Al, Si, P and S were on average 6 to 7% larger than all-electron PySCF's, by up to 0.6 eV, and some metals' were off by as large a share or more. A small shift whose initial- and final-state parts nearly cancel can be off by a larger one. A member with unlike atoms of an element gives the sort that its note names. Unless the quantity names an element, that atom can be of another element from one member to the next, as the one that binds comes first. Outside metals each face has its own zero, its vacuum level, so a change of binding energy between faces includes that of their potentials, and spectra wouldn't show it as it stands. Members can differ in their site and coverage, and their own records have the known errors."], "members": [{"member": "0", "note": "1s of C in C12H27HfO3, bonded to O and 3 C; its sort is unchecked against measurements", "r²SCAN": 291.84, "HSE06": 291.94, "PBEsol": 291.85}, {"member": "1", "note": "1s of C in C8H18HfO2, bonded to O and 3 C; its own record has a doubt; its sort is unchecked against measurements", "r²SCAN": 291.35, "HSE06": 291.45, "PBEsol": 291.38}], "agreement": {"margin": 0.1, "all methods": {"on_each_member's_sign": {"agree": 2, "disagree": 0}, "on_each_pair's_order": {"agree": 1, "disagree": 0}}, "HSE06 against r²SCAN": {"on_each_member's_sign": {"agree": 2, "disagree": 0}, "on_each_pair's_order": {"agree": 1, "disagree": 0}, "mean_difference": 0.1, "mean_absolute_difference_as_percent_of_the_mean_size": 0.0, "mean_absolute_difference_in_changes_between_members_as_percent_of_their_mean_size": 0.0}, "PBEsol against r²SCAN": {"on_each_member's_sign": {"agree": 2, "disagree": 0}, "on_each_pair's_order": {"agree": 1, "disagree": 0}, "mean_difference": 0.02, "mean_absolute_difference_as_percent_of_the_mean_size": 0.0, "mean_absolute_difference_in_changes_between_members_as_percent_of_their_mean_size": 4.1}}}, {"quantity": "shift from the substrate's own line, of a surface atom that the species has changed, in eV", "methods_and_checks": ["Plane-wave PAW DFT in VASP 6.6.1, as the difference of total energies with and without a core hole, corrected on a surface for the hole's periodic images. Each functional takes the same structure, which r²SCAN+rVV10 in our DFT code relaxed, mostly from a learned potential's proposal. Each element's binding energies are tied to one measured line, so the functionals' agreement on their size shows little, and it's their changes between members that test them. The runs have a frozen core, and on our test molecules r²SCAN's 2p shifts of Al, Si, P and S were on average 6 to 7% larger than all-electron PySCF's, by up to 0.6 eV, and some metals' were off by as large a share or more. A small shift whose initial- and final-state parts nearly cancel can be off by a larger one. A member with unlike atoms of an element gives the sort that its note names. Unless the quantity names an element, that atom can be of another element from one member to the next, as the one that binds comes first. Outside metals each face has its own zero, its vacuum level, so a change of binding energy between faces includes that of their potentials, and spectra wouldn't show it as it stands. Members can differ in their site and coverage, and their own records have the known errors."], "members": [{"member": "0", "note": "4f7/2 of surface Hf bonded to 6 O, and to O of the species; its sort is unchecked against measurements", "r²SCAN": 0.21, "HSE06": 0.24, "PBEsol": 0.19}, {"member": "1", "note": "4f7/2 of surface Hf bonded to 6 O, and to O of the species; its own record has a doubt; its sort is unchecked against measurements", "r²SCAN": 0.26, "HSE06": 0.31, "PBEsol": 0.23}], "agreement": {"margin": 0.1, "all methods": {"on_each_member's_sign": {"agree": 2, "disagree": 0}, "on_each_pair's_order": {"agree": 0, "disagree": 0, "too_close_to_tell": 1}}, "HSE06 against r²SCAN": {"on_each_member's_sign": {"agree": 2, "disagree": 0}, "on_each_pair's_order": {"agree": 0, "disagree": 0, "too_close_to_tell": 1}, "mean_difference": 0.04, "mean_absolute_difference_as_percent_of_the_mean_size": 17.0, "mean_absolute_difference_in_changes_between_members_as_percent_of_their_mean_size": null}, "PBEsol against r²SCAN": {"on_each_member's_sign": {"agree": 2, "disagree": 0}, "on_each_pair's_order": {"agree": 0, "disagree": 0, "too_close_to_tell": 1}, "mean_difference": -0.025, "mean_absolute_difference_as_percent_of_the_mean_size": 10.6, "mean_absolute_difference_in_changes_between_members_as_percent_of_their_mean_size": null}}}]}